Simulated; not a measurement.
{"formula": "Sr4BiAsO", "space_group": "I4mm", "property": "electronic permittivity and Born charges", "method": {"name": "HSE06 perturbation theory, with the ions held, on the structure from r²SCAN+rVV10", "program": "dft", "known_error": "In our tests of HSE06 on 19 crystals without moments, the electronic permittivity was typically 2% from the measured one, and at worst 35% too low."}, "notes": ["The indices and the reflectance, at normal incidence, hold well below the gap and above the vibrations, and the polarisability is by Clausius and Mossotti's relation. A single permittivity is a mean over directions, and the single index and the reflectance follow from the mean electronic permittivity. The principal indices are listed lowest first, and the birefringence is their spread.", "Tensors have x along a and y in the plane of a and b, and a Born tensor is that of the atom at its site's listed position, with a row for each direction of the field. An element's sites are numbered in the structure's order.", "The structure's stability wasn't tested in HSE06.", "The values leave out spin–orbit coupling.", "The remaining notes are on the crystal's structure and ground state.", "Without spin–orbit coupling, the gap in r²SCAN+rVV10 of a compound of Pb, Bi or Po can be far wider than the real one, as it is in PbTe and Bi₂Te₃.", "With spin–orbit coupling a gap in r²SCAN+rVV10 is usually too narrow, so it needn't be nearer the real one than the gap without."], "caution": "Some of these results are doubtful; see the notes after them.", "values": {"electronic_permittivity": 7.21, "refractive_index": 2.68, "principal_refractive_indices": [2.634, 2.71, 2.71], "birefringence": 0.075, "reflectance_below_the_gap": 0.209, "electronic_polarisability_Å3_per_formula_unit": 33.2, "electronic_permittivity_tensor": [[7.34, 0, 0], [0, 7.34, 0], [0, 0, 6.94]], "born_charges_e": [{"site": "Sr1", "mean": 2.42, "tensor": [[2.39, 0, 0], [0, 2.39, 0], [0, 0, 2.46]]}, {"site": "Sr2", "mean": 2.21, "tensor": [[2.37, 0, 0], [0, 2.37, 0], [0, 0, 1.89]]}, {"site": "Sr3", "mean": 2.31, "tensor": [[2.61, 0, 0], [0, 2.02, 0], [0, 0, 2.3]]}, {"site": "Bi", "mean": -2.89, "tensor": [[-2.98, 0, 0], [0, -2.98, 0], [0, 0, -2.7]]}, {"site": "As", "mean": -3.24, "tensor": [[-3.12, 0, 0], [0, -3.12, 0], [0, 0, -3.46]]}, {"site": "O", "mean": -3.13, "tensor": [[-3.3, 0, 0], [0, -3.3, 0], [0, 0, -2.8]]}]}, "structure": {"cell": {"a": 4.888, "c": 17.271}, "sites": [["Sr", "2a", 0, 0, 0], ["Sr", "2a", 0, 0, 0.3514], ["Sr", "4b", 0, 0.5, 0.1586], ["Bi", "2a", 0, 0, 0.8036], ["As", "2a", 0, 0, 0.5315], ["O", "2a", 0, 0, 0.143]], "relaxed_in": "r²SCAN+rVV10", "starting_structure": "a calculated one, made by putting other elements into a structure from the Materials Project or the Crystallography Open Database and relaxing it with the learned potential PET-OMat"}, "ground_state": {"method": "r²SCAN+rVV10", "program": "dft", "energy_above_hull_meV_per_atom": 0, "magnetic_order": "none"}, "notes_on_the_results": {"notes": ["Those differ slightly, which adds to the error of any difference between the runs, and can by itself fail a check.", "The field's k-mesh was a little too coarse. So HSE06's response is corrected by two thirds of the change that r²SCAN shows from that mesh to a converged one, since HSE06's electronic permittivity changed by about that share in our tests. Uncorrected, the mean electronic permittivity is 7.04.", "Where the gap without exact exchange is narrow or closed, as it is here, HSE06's electronic permittivity can be far off."]}, "run_times": {"this_property": ["HSE06 single point (7 atoms, 75 k-points): 21 s on 16 vCPUs (Intel Xeon).", "HSE06 DFPT permittivity and Born charges with their ground state (7 atoms, 75 k-points): 11 min on 32 vCPUs (Intel Xeon).", "r²SCAN DFPT permittivity and Born charges with their ground state (7 atoms, 75 k-points): 3.5 min on 4 vCPUs (Intel Xeon).", "r²SCAN DFPT permittivity and Born charges with their ground state (7 atoms, 147 k-points, 1,176-point k-mesh for the density and further k-points of its own for the field's response): 57 s on 16 vCPUs (AMD EPYC).", "Together these used 6.3 vCPU-hours."]}}